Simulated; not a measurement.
{"formula": "ZnCoON", "space_group": "P4/nmm", "property": "electric field gradients and quadrupole couplings", "method": {"name": "r²SCAN", "program": "dft", "known_error": "In our tests on 74 crystals, none a known magnet or with a U, 83 quadrupole couplings lay typically 10% from the measured ones, but small ones can be far off, and in four salts with nearly degenerate d orbitals Fe's Mössbauer splittings were mostly 1.6 to 3 times too large."}, "notes": ["The gradients are for atoms at rest. Vzz is the tensor's principal value of largest size. A coupling is the size of eQVzz/h, for the isotope's tabulated quadrupole moment Q (Stone, IAEA, INDC(NDS)-0833, 2021).", "The gradients are those of the magnetic state, whose order, uneven filling of the orbitals or slight distortion can give a site a gradient or an asymmetry that the structure's symmetry forbids. Where it makes a site's atoms differ, the largest is given. An NQR line leaves out the hyperfine field of that order, which would split it.", "The remaining notes are on the crystal's structure and ground state.", "r²SCAN can choose the wrong magnetic order, or give one to a crystal that really has none."], "caution": "The crystal's structure or ground state is in some doubt; see the notes after the results.", "values": {"sites": {"Zn": {"Vzz_1e21_V_per_m2": 6.19, "asymmetry": 0.06, "isotope": "67Zn", "quadrupole_coupling_size_MHz": 18.2, "highest_NQR_line_MHz": 5.47}, "Co": {"Vzz_1e21_V_per_m2": 13.2, "asymmetry": 0.1, "Vzz_axis": "along c (towards a neighbouring N)", "isotope": "59Co", "quadrupole_coupling_size_MHz": 135, "highest_NQR_line_MHz": 28.8}, "O": {"Vzz_1e21_V_per_m2": -2.37, "asymmetry": 0.22, "isotope": "17O", "quadrupole_coupling_size_MHz": 1.47, "highest_NQR_line_MHz": 0.436}, "N": {"Vzz_1e21_V_per_m2": -1.02, "asymmetry": 0.53, "isotope": "14N", "quadrupole_coupling_size_MHz": 0.505, "highest_NQR_line_MHz": 0.446}}}, "structure": {"origin_choice": 2, "cell": {"a": 3.719, "c": 6.844}, "sites": [["Zn", "2a", 0.75, 0.25, 0], ["Co", "2c", 0.25, 0.25, 0.3964], ["O", "2b", 0.75, 0.25, 0.5], ["N", "2c", 0.25, 0.25, 0.1281]], "relaxed_in": "r²SCAN", "starting_structure": "a calculated one from the Open Quantum Materials Database"}, "ground_state": {"method": "r²SCAN", "program": "dft", "energy_above_hull_meV_per_atom": 366, "magnetic_order": "antiferromagnetic", "kind_of_order_is_decided_in_this_method": false}, "notes_on_the_results": {"notes": ["By Löwdin's projections, Co's d orbitals hold 7.11 electrons, and dxy + dx²−y² − (dxz + dyz)/2 − dz² is +0.53, with z along the axis of Vzz. These counts move charge from anions to cations, so they compare only between sites with like neighbours, and to about 0.03 electron. A positive imbalance makes Vzz more positive, but uneven p orbitals, which aren't counted, often outweigh it.", "The remaining notes are on the crystal's structure and ground state.", "The magnetic order is undecided, since the states that were compared may fill their orbitals differently.", "Without a U, the gap in r²SCAN of a compound with moments on an open d shell can be several times too narrow."]}, "run_times": {"this_property": ["r²SCAN single point with electric field gradients (16 atoms, 200 k-points, spin-polarised): 11 s on 16 vCPUs (AMD EPYC).", "r²SCAN single point (16 atoms, 200 k-points, spin-polarised): 16 s on 16 vCPUs (AMD EPYC).", "Together these used 7.2 vCPU-minutes."]}}